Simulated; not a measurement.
{"formula": "Y5Ga3", "space_group": "C2/m", "property": "a calculation that gave no result", "of": {"calculation": "the spins' linear response", "settings": {"transition": "Curie", "functional": "r2SCAN"}}, "method": {"name": "the spins' linear response, for the crystal as relaxed in r²SCAN", "program": "dft"}, "caution": "The crystal's structure or ground state is in some doubt; see the notes after the results.", "structure": {"cell": {"a": 8.623, "b": 14.749, "c": 6.603, "beta": 91.55}, "sites": [["Y", "4g", 0, 0.1445, 0], ["Y", "4h", 0, 0.1866, 0.5], ["Y", "4i", 0.2691, 0, 0.2824], ["Y", "8j", 0.1288, 0.3787, 0.228], ["Ga", "4i", 0.0886, 0, 0.6834], ["Ga", "8j", 0.1991, 0.2981, 0.7918]], "relaxed_in": "r²SCAN", "starting_structure": "a calculated one from the Materials Cloud three-dimensional crystals database, as copied in the data set Massive Atomic Diversity"}, "ground_state": {"method": "r²SCAN", "program": "dft", "energy_above_hull_meV_per_atom": 16, "magnetic_order": "ferromagnetic"}, "notes_on_the_results": {"notes": ["The calculation in r²SCAN gave no ordering temperature. The response couldn't be completed, as happens where a moment dies on the finer mesh or the state is unstable, so there are no values.", "The remaining notes are on the crystal's structure and ground state.", "Another structure of this formula, a measured one (COD 1528255) in space group P4/ncc, lies 6 meV per atom below the crystal.", "DFT often gives a metal weak moments that the real one lacks, so this one's may not be real."]}, "run_times": {"this_calculation": ["r²SCAN single point (16 atoms, 32 k-points, spin-polarised, light settings): 51 s on 4 vCPUs (AMD EPYC).", "r²SCAN single point with exchange couplings, stopped by an error (16 atoms, 288 k-points, spin-polarised): 8.0 min on 32 vCPUs (AMD EPYC).", "Together these used 4.3 vCPU-hours."]}}